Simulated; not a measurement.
{"formula": "NbCrGe", "space_group": "P-62m", "property": "dilute substitutional solute", "of": {"solute": "Au"}, "method": {"name": "r²SCAN supercell, relaxed in a fixed cell and corrected for its strain", "program": "dft", "known_error": "In pure non-magnetic metals, plain r²SCAN missed 22 measured heats of solution by 0.13 eV on average and up to 0.5, 32 changes of volume by 0.6 Å³ and up to 3.8, with transition metals' the worst, and 18 bindings with a vacancy by 0.07 eV and up to 0.2, and all three heats at saturation were 0.3 to 0.7 eV too high; no compound was checked; no magnet was checked in this functional."}, "notes": ["One atom of Au took the place of one of Cr or Ge or Nb in a ferromagnetic supercell of 54 atoms that repeats every 9.9 Å, and the atoms were relaxed in the fixed cell. Each of four unlike sites was calculated.", "An element's sites are numbered in the order in which the structure lists them.", "The remaining notes are on the crystal's structure and ground state.", "r²SCAN puts the magnetic metals Cr, Fe and Co too low in energy beside many of their compounds, so one that has been made can seem unstable, most of all where that element is among its competing phases.", "r²SCAN can give a metal moments that are too large, or that the real one lacks, and can choose the wrong order.", "r²SCAN's large moments on Cr made several metals' volumes over 5% too large in our tests."], "caution": "The crystal's structure or ground state is in some doubt; see the notes after the results.", "structure": {"cell": {"a": 6.617, "c": 3.686}, "sites": [["Nb", "3f", 0.4159, 0, 0], ["Cr", "3g", 0.7512, 0, 0.5], ["Ge", "1a", 0, 0, 0], ["Ge", "2d", "1/3", "2/3", 0.5]], "relaxed_in": "r²SCAN", "starting_structure": "a calculated one from the Materials Project"}, "values": {"replaces": "Cr", "heat_of_solution_from_its_element_eV": 0.6, "chemical_potential_of_the_replaced_atom_for_that_heat_from_its_element_eV": 0.0, "heat_of_solution_at_saturation_eV": 0.89, "change_of_volume_Å3_per_solute_atom": 4.2}, "ground_state": {"method": "r²SCAN", "program": "dft", "energy_above_hull_meV_per_atom": 13, "magnetic_order": "ferromagnetic"}, "notes_on_the_results": {"notes": ["Its heat of solution on Cr is 0.60 eV, counted from fcc Au (space group Fm-3m). That is for the growth of the host that favours the solute most, with a chemical potential, counted from the element at 0 K, of 0.00 eV for Cr, in equilibrium with elemental Cr. The heat would be 1.40 eV on Ge2, 1.44 eV on Nb and 1.87 eV on Ge1, in the growth that favours each. At saturation the heat on Cr is 0.89 eV, with chemical potentials, counted from the elements at 0 K, of −0.29 eV for Au and 0.00 eV for Cr, in equilibrium with elemental Cr and solid CrAu (structure by analogy). That heat depends on how stable solid CrAu really is, for which only a predicted structure was used. The higher the heat at saturation, the less dissolves.", "With the Au on Cr, relaxing moves the nearest atoms: 4 Ge by 0.06 Å outwards on average; 2 Cr by 0.03 Å outwards; 2 Nb by 0.07 Å outwards. The Au stays on the site, and as nearest neighbours has 4 Ge at 2.56 Å, 2 Cr at 2.88 Å and 2 Nb at 2.96 Å. By the cell's stress and the host's bulk modulus, each atom of Au would swell the crystal by 4.2 Å³, or 27% of a mean atom's volume. The Au has next to no moment. It changes the crystal's net moment by −2.92 μB.", "On Ge2 the Au would change the volume by +2.3 Å³, and has 3 Cr at 2.59 Å and 6 Nb at 2.77 Å. On Nb it would change the volume by +3.6 Å³, and has 5 Ge at 2.74 to 2.82 Å and 6 Cr at 2.90 to 3.00 Å. On Ge1 it would change the volume by +5.4 Å³, and has 6 Cr at 2.55 Å and 3 Nb at 2.80 Å.", "No site between the atoms was calculated. Each cell was relaxed again after the Au had been pushed 0.3 Å off its place, so that no symmetry could hold it. That gained no more than 0.02 eV. A lower form may still have been missed. Zero-point motion and the entropy of vibrations are left out.", "The remaining notes are on the crystal's structure and ground state.", "Learned potentials relaxed some other structures of this formula and put them higher, and DFT didn't calculate them, so one may still be lower."]}, "run_times": {"this_property": ["Choice of a supercell: 2 s on 16 vCPUs (Intel Xeon).", "r²SCAN single point, 7 runs (spin-polarised): from 63 s (9 atoms, 1,050 k-points) to 5.6 min (54 atoms, 175 k-points) on 16 vCPUs (AMD EPYC), summing to 20 min.", "r²SCAN relaxation in a fixed cell, 12 runs (54 atoms, 3×3×3 k-mesh, spin-polarised): from 83 s to 5.8 min (both of those: 5 steps) on 16 vCPUs, summing to 32 min.", "Together these used 14 vCPU-hours.", "Its runs, timed or not, include those on the perfect crystal, but not any shared ones behind its elements' energies and its competing phases."]}}